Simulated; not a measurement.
{"material": "ZnO/Mg₀.₁₈₇₅Zn₀.₈₁₂₅O on ZnO(10−10)", "family": "junctions of wurtzite nitrides and oxides", "design": {"substrate": "ZnO", "face": "10-10", "first": "ZnO", "second": "Mg0.1875Zn0.8125O"}, "junction": "ZnO/Mg₀.₁₈₇₅Zn₀.₈₁₂₅O on ZnO(10−10)", "substrate": "ZnO", "face": "10-10", "method": "VASP. Each layer is strained to the substrate's lattice and relaxed in r²SCAN+rVV10. Its band edges are HSE06's, plus the shift that spin–orbit coupling gives the valence edge in r²SCAN. A superlattice of the two, relaxed in r²SCAN, lines them up. An alloy's conduction edge is the centre of its lowest unfolded valley.", "check_against_measurements": {"summary": "Against ten measured wurtzite junctions, all with GaN or ZnO as one side, changes in the barrier for holes were worse than predicting none. That comes from ScAlN on GaN, which missed a second-hand value (Jin et al., 2020, as quoted by Lonergan et al., 2026) by 0.79 eV. Our DFT code gives the same barrier within 0.01, and the cause is unchecked. Scandium was left out of these rules after that was seen. The other nine missed by 0.07 on average, where their measured barriers average only 0.11 and none is over 0.25, so they miss the bar too. Of four barriers for electrons, two came out at about half the measured value, and one at over twice it. Larger barriers are unchecked, and the gaps weren't scored.", "properties": {"barrier for electrons": {"bar": "missed, with only four measured junctions against the six needed, which were 0.18 eV off on barriers that average 0.33", "least_change_taken_as_resolved": "0.35 eV"}, "barrier for holes": {"bar": "missed, with an error in a change of 0.25 eV, or 0.09 without one junction with scandium, where predicting no change has 0.17 and the bar is half of that", "least_change_taken_as_resolved": "0.35 eV"}}, "failed": {"barrier for holes, counting one junction with scandium, which was then left out of the family": "an error in a change of 0.25 eV, against a bar of 0.09 and 0.17 for predicting no change"}}, "limits": "The atoms are at rest and the interfaces abrupt. Each layer is taken as coherent and uniform, whether or not it could be grown so. This method's gaps are mostly too small, by up to about 0.3 eV in cubic III–V compounds, 0.5 in cubic II–VI ones and 0.9 in ZnO, so it can close a narrow gap that is really open. An alloy's small cell can split its top valence bands without any strain, which lifts its valence edge. The small cell also mixes the valleys, so the conduction edge can lie 0.3 eV above the cell's lowest level, and is then uncertain by about 0.1.", "definition": "A barrier is the step in energy that a carrier meets in passing from the first layer into the second, as the mean of the superlattice's two interfaces. For electrons it is the second layer's conduction edge less the first's, and for holes the first layer's valence edge less the second's.", "barriers_eV": {"HSE06": {"electrons": 0.232, "holes": 0.142}, "HSE06 with spin–orbit coupling": {"electrons": 0.232, "holes": 0.141}}, "alignment_as_calculated": "of type I, with both carriers in the first layer, though its smaller barrier is near enough to zero for the method's error to change the type", "first_layer": {"material": "ZnO", "cell": "four atoms", "unstrained_a_by_Vegards_law_A": 3.228, "mean_strain_in_plane_percent": 0.0, "strain_along_growth_axis_percent": 0.02, "mean_tensile_stress_in_plane_GPa": 0.0, "mean_bond_lengths_A": {"Zn–O": 1.97}, "band_gap_eV": {"HSE06": 2.49, "HSE06 with spin–orbit coupling": 2.471}, "HSE06_valleys_above_conduction_edge_eV": {"Γ": [-0.0], "U": [4.82, 4.82, 4.82], "M": [5.34, 5.34, 5.34], "K": [6.86]}, "r2SCAN_splitting_of_top_two_valence_bands_eV": 0.036, "structure_before_relaxing": {"cell_A": [[5.214, 0.0, 0.0], [0.0, 3.228, 0.0], [0.0, -1.614, 2.796]], "symbols": ["Zn", "O", "Zn", "O"], "positions_A": [[1.304, 0.0, 1.864], [3.259, 0.0, 1.864], [3.91, 1.614, 0.932], [0.652, 1.614, 0.932]]}, "structure_after_relaxing": {"cell_A": [[5.214, 0.0, 0.0], [0.0, 3.228, 0.0], [0.0, -1.614, 2.796]], "symbols": ["Zn", "O", "Zn", "O"], "positions_A": [[1.293, 0.0, 1.864], [3.269, -0.0, 1.864], [3.9, 1.614, 0.932], [0.662, 1.614, 0.932]]}}, "second_layer": {"material": "Mg0.1875Zn0.8125O", "cell": "one special quasirandom structure of 32 atoms", "unstrained_a_by_Vegards_law_A": 3.229, "mean_strain_in_plane_percent": 0.01, "strain_along_growth_axis_percent": 0.04, "mean_tensile_stress_in_plane_GPa": 0.3, "mean_bond_lengths_A": {"Mg–O": 1.96, "Zn–O": 1.973}, "band_gap_eV": {"HSE06": 2.864, "HSE06 with spin–orbit coupling": 2.844}, "HSE06_valleys_above_conduction_edge_eV": {"Γ": [0.0], "U": [4.61, 4.59, 4.61], "M": [5.2, 5.17, 5.2], "K": [6.38]}, "r2SCAN_splitting_of_top_two_valence_bands_by_strain_and_the_cells_low_symmetry_eV": 0.035, "structure_before_relaxing": {"cell_A": [[10.428, 0.0, 0.0], [0.0, 6.456, 0.0], [0.0, -3.228, 5.592]], "symbols": ["Mg", "O", "Zn", "O", "Zn", "O", "Zn", "O", "Mg", "O", "Zn", "O", "Zn", "O", "Mg", "O", "Zn", "O", "Zn", "O", "Zn", "O", "Zn", "O", "Zn", "O", "Zn", "O", "Zn", "O", "Zn", "O"], "positions_A": [[1.304, 0.0, 1.864], [3.259, 0.0, 1.864], [3.91, 1.614, 0.932], [0.652, 1.614, 0.932], [1.304, -1.614, 4.66], [3.259, -1.614, 4.66], [3.91, 0.0, 3.728], [0.652, 0.0, 3.728], [1.304, 3.228, 1.864], [3.259, 3.228, 1.864], [3.91, 4.842, 0.932], [0.652, 4.842, 0.932], [1.304, 1.614, 4.66], [3.259, 1.614, 4.66], [3.91, 3.228, 3.728], [0.652, 3.228, 3.728], [6.518, 0.0, 1.864], [8.473, 0.0, 1.864], [9.124, 1.614, 0.932], [5.866, 1.614, 0.932], [6.518, -1.614, 4.66], [8.473, -1.614, 4.66], [9.124, 0.0, 3.728], [5.866, 0.0, 3.728], [6.518, 3.228, 1.864], [8.473, 3.228, 1.864], [9.124, 4.842, 0.932], [5.866, 4.842, 0.932], [6.518, 1.614, 4.66], [8.473, 1.614, 4.66], [9.124, 3.228, 3.728], [5.866, 3.228, 3.728]]}, "structure_after_relaxing": {"cell_A": [[10.428, 0.0, 0.0], [0.0, 6.456, 0.0], [0.0, -3.228, 5.595]], "symbols": ["Mg", "O", "Zn", "O", "Zn", "O", "Zn", "O", "Mg", "O", "Zn", "O", "Zn", "O", "Mg", "O", "Zn", "O", "Zn", "O", "Zn", "O", "Zn", "O", "Zn", "O", "Zn", "O", "Zn", "O", "Zn", "O"], "positions_A": [[1.278, 0.0, 1.862], [3.251, -0.0, 1.867], [3.898, 1.625, 0.942], [0.667, 1.613, 0.946], [1.291, -1.607, 4.681], [3.275, -1.62, 4.666], [3.895, -0.0, 3.735], [0.668, 0.0, 3.725], [1.274, 3.228, 1.859], [3.245, 3.228, 1.883], [3.898, 4.831, 0.942], [0.667, 4.843, 0.946], [1.291, 1.608, 4.681], [3.275, 1.62, 4.666], [3.889, 3.228, 3.732], [0.682, 3.228, 3.728], [6.509, 0.0, 1.858], [8.491, 0.0, 1.859], [9.119, 1.613, 0.917], [5.88, 1.617, 0.929], [6.505, -1.619, 4.654], [8.482, -1.616, 4.653], [9.117, -0.0, 3.729], [5.877, -0.0, 3.723], [6.519, 3.228, 1.869], [8.499, 3.228, 1.862], [9.119, 4.843, 0.917], [5.88, 4.839, 0.929], [6.505, 1.619, 4.654], [8.482, 1.616, 4.653], [9.131, 3.228, 3.732], [5.857, 3.228, 3.723]]}}, "superlattice_before_relaxing": {"cell_A": [[10.428, 0.0, 0.0], [0.0, 6.456, 0.0], [0.0, 0.0, 22.374]], "symbols": ["Zn", "O", "Zn", "O", "Zn", "O", "Zn", "O", "Zn", "O", "Zn", "O", "Zn", "O", "Zn", "O", "Zn", "O", "Zn", "O", "Zn", "O", "Zn", "O", "Zn", "O", "Zn", "O", "Zn", "O", "Zn", "O", "Zn", "O", "Zn", "O", "Zn", "O", "Zn", "O", "Zn", "O", "Zn", "O", "Zn", "O", "Zn", "O", "Zn", "O", "Zn", "O", "Zn", "O", "Zn", "O", "Zn", "O", "Zn", "O", "Zn", "O", "Zn", "O", "Mg", "O", "Zn", "O", "Zn", "O", "Zn", "O", "Mg", "O", "Zn", "O", "Zn", "O", "Mg", "O", "Zn", "O", "Zn", "O", "Zn", "O", "Zn", "O", "Zn", "O", "Zn", "O", "Zn", "O", "Zn", "O", "Mg", "O", "Zn", "O", "Zn", "O", "Zn", "O", "Mg", "O", "Zn", "O", "Zn", "O", "Mg", "O", "Zn", "O", "Zn", "O", "Zn", "O", "Zn", "O", "Zn", "O", "Zn", "O", "Zn", "O", "Zn", "O"], "positions_A": [[1.293, 0.0, 1.864], [3.269, -0.0, 1.864], [3.9, 1.614, 0.932], [0.662, 1.614, 0.932], [1.293, 4.842, 4.66], [3.269, 4.842, 4.66], [3.9, 6.456, 3.728], [0.662, 0.0, 3.728], [1.293, 3.228, 7.456], [3.269, 3.228, 7.456], [3.9, 4.842, 6.524], [0.662, 4.842, 6.524], [1.293, 1.614, 10.252], [3.269, 1.614, 10.252], [3.9, 3.228, 9.32], [0.662, 3.228, 9.32], [1.293, 3.228, 1.864], [3.269, 3.228, 1.864], [3.9, 4.842, 0.932], [0.662, 4.842, 0.932], [1.293, 1.614, 4.66], [3.269, 1.614, 4.66], [3.9, 3.228, 3.728], [0.662, 3.228, 3.728], [1.293, 0.0, 7.456], [3.269, -0.0, 7.456], [3.9, 1.614, 6.524], [0.662, 1.614, 6.524], [1.293, 4.842, 10.252], [3.269, 4.842, 10.252], [3.9, 6.456, 9.32], [0.662, -0.0, 9.32], [6.507, 0.0, 1.864], [8.483, -0.0, 1.864], [9.114, 1.614, 0.932], [5.876, 1.614, 0.932], [6.507, 4.842, 4.66], [8.483, 4.842, 4.66], [9.114, 6.456, 3.728], [5.876, 0.0, 3.728], [6.507, 3.228, 7.456], [8.483, 3.228, 7.456], [9.114, 4.842, 6.524], [5.876, 4.842, 6.524], [6.507, 1.614, 10.252], [8.483, 1.614, 10.252], [9.114, 3.228, 9.32], [5.876, 3.228, 9.32], [6.507, 3.228, 1.864], [8.483, 3.228, 1.864], [9.114, 4.842, 0.932], [5.876, 4.842, 0.932], [6.507, 1.614, 4.66], [8.483, 1.614, 4.66], [9.114, 3.228, 3.728], [5.876, 3.228, 3.728], [6.507, 0.0, 7.456], [8.483, -0.0, 7.456], [9.114, 1.614, 6.524], [5.876, 1.614, 6.524], [6.507, 4.842, 10.252], [8.483, 4.842, 10.252], [9.114, 6.456, 9.32], [5.876, -0.0, 9.32], [1.278, 0.0, 13.046], [3.251, 6.456, 13.051], [3.898, 1.625, 12.126], [0.667, 1.613, 12.13], [1.291, 4.849, 15.865], [3.275, 4.836, 15.85], [3.895, 6.456, 14.919], [0.668, 0.0, 14.909], [1.274, 3.228, 13.043], [3.245, 3.228, 13.067], [3.898, 4.831, 12.126], [0.667, 4.843, 12.13], [1.291, 1.608, 15.865], [3.275, 1.62, 15.85], [3.889, 3.228, 14.916], [0.682, 3.228, 14.912], [6.509, 0.0, 13.042], [8.491, 0.0, 13.043], [9.119, 1.613, 12.101], [5.88, 1.617, 12.113], [6.505, 4.837, 15.838], [8.482, 4.84, 15.837], [9.117, 6.456, 14.913], [5.877, 6.456, 14.907], [6.519, 3.228, 13.053], [8.499, 3.228, 13.046], [9.119, 4.843, 12.101], [5.88, 4.839, 12.113], [6.505, 1.619, 15.838], [8.482, 1.616, 15.837], [9.131, 3.228, 14.915], [5.857, 3.228, 14.907], [1.278, 3.228, 18.641], [3.251, 3.228, 18.646], [3.898, 4.853, 17.721], [0.667, 4.841, 17.725], [1.291, 1.621, 21.46], [3.275, 1.608, 21.445], [3.895, 3.228, 20.514], [0.668, 3.228, 20.504], [1.274, 0.0, 18.638], [3.245, 6.456, 18.662], [3.898, 1.603, 17.721], [0.667, 1.615, 17.725], [1.291, 4.836, 21.46], [3.275, 4.848, 21.445], [3.889, 6.456, 20.511], [0.682, 0.0, 20.507], [6.509, 3.228, 18.637], [8.491, 3.228, 18.638], [9.119, 4.841, 17.696], [5.88, 4.845, 17.708], [6.505, 1.609, 21.433], [8.482, 1.612, 21.432], [9.117, 3.228, 20.508], [5.877, 3.228, 20.502], [6.519, 0.0, 18.648], [8.499, 0.0, 18.641], [9.119, 1.615, 17.696], [5.88, 1.611, 17.708], [6.505, 4.847, 21.433], [8.482, 4.844, 21.432], [9.131, 6.456, 20.511], [5.857, 0.0, 20.502]]}, "superlattice_after_relaxing": {"cell_A": [[10.428, 0.0, 0.0], [0.0, 6.456, 0.0], [0.0, 0.0, 22.374]], "symbols": ["Zn", "O", "Zn", "O", "Zn", "O", "Zn", "O", "Zn", "O", "Zn", "O", "Zn", "O", "Zn", "O", "Zn", "O", "Zn", "O", "Zn", "O", "Zn", "O", "Zn", "O", "Zn", "O", "Zn", "O", "Zn", "O", "Zn", "O", "Zn", "O", "Zn", "O", "Zn", "O", "Zn", "O", "Zn", "O", "Zn", "O", "Zn", "O", "Zn", "O", "Zn", "O", "Zn", "O", "Zn", "O", "Zn", "O", "Zn", "O", "Zn", "O", "Zn", "O", "Mg", "O", "Zn", "O", "Zn", "O", "Zn", "O", "Mg", "O", "Zn", "O", "Zn", "O", "Mg", "O", "Zn", "O", "Zn", "O", "Zn", "O", "Zn", "O", "Zn", "O", "Zn", "O", "Zn", "O", "Zn", "O", "Mg", "O", "Zn", "O", "Zn", "O", "Zn", "O", "Mg", "O", "Zn", "O", "Zn", "O", "Mg", "O", "Zn", "O", "Zn", "O", "Zn", "O", "Zn", "O", "Zn", "O", "Zn", "O", "Zn", "O", "Zn", "O"], "positions_A": [[1.294, -0.0, 1.864], [3.27, 0.0, 1.857], [3.897, 1.618, 0.92], [0.66, 1.614, 0.93], [1.293, 4.842, 4.663], [3.269, 4.843, 4.658], [3.9, 6.456, 3.722], [0.662, -0.0, 3.728], [1.295, 3.228, 7.462], [3.27, 3.228, 7.458], [3.9, 4.843, 6.524], [0.663, 4.842, 6.528], [1.292, 1.613, 10.262], [3.27, 1.615, 10.261], [3.901, 3.228, 9.325], [0.663, 3.228, 9.326], [1.293, 3.228, 1.867], [3.267, 3.228, 1.861], [3.897, 4.838, 0.92], [0.66, 4.841, 0.93], [1.293, 1.613, 4.663], [3.269, 1.614, 4.658], [3.9, 3.228, 3.725], [0.661, 3.228, 3.73], [1.295, -0.0, 7.462], [3.271, 0.0, 7.461], [3.9, 1.614, 6.524], [0.663, 1.614, 6.528], [1.292, 4.842, 10.262], [3.27, 4.841, 10.261], [3.901, 6.456, 9.328], [0.663, -0.0, 9.325], [6.505, -0.0, 1.862], [8.481, 0.0, 1.86], [9.112, 1.614, 0.928], [5.876, 1.613, 0.926], [6.506, 4.842, 4.661], [8.482, 4.842, 4.657], [9.114, 6.456, 3.724], [5.875, -0.0, 3.727], [6.507, 3.228, 7.461], [8.483, 3.228, 7.454], [9.115, 4.842, 6.521], [5.876, 4.842, 6.527], [6.506, 1.614, 10.262], [8.483, 1.614, 10.251], [9.115, 3.228, 9.317], [5.877, 3.228, 9.325], [6.505, 3.228, 1.86], [8.482, 3.228, 1.86], [9.112, 4.842, 0.928], [5.876, 4.842, 0.926], [6.506, 1.614, 4.662], [8.482, 1.614, 4.657], [9.113, 3.228, 3.724], [5.876, 3.228, 3.726], [6.507, -0.0, 7.462], [8.483, 0.0, 7.454], [9.115, 1.614, 6.521], [5.876, 1.614, 6.527], [6.506, 4.841, 10.262], [8.483, 4.842, 10.251], [9.115, 6.456, 9.317], [5.877, -0.0, 9.327], [1.282, -0.0, 13.04], [3.248, 6.456, 13.052], [3.898, 1.622, 12.132], [0.673, 1.612, 12.13], [1.289, 4.847, 15.856], [3.273, 4.833, 15.843], [3.894, 6.456, 14.918], [0.67, -0.0, 14.9], [1.28, 3.228, 13.032], [3.246, 3.228, 13.07], [3.898, 4.834, 12.132], [0.673, 4.844, 12.13], [1.289, 1.608, 15.856], [3.273, 1.624, 15.843], [3.892, 3.228, 14.915], [0.683, 3.228, 14.898], [6.511, -0.0, 13.055], [8.491, 0.0, 13.049], [9.124, 1.613, 12.108], [5.877, 1.616, 12.126], [6.507, 4.836, 15.847], [8.485, 4.84, 15.843], [9.12, 6.456, 14.916], [5.876, 6.456, 14.918], [6.517, 3.228, 13.064], [8.495, 3.228, 13.051], [9.124, 4.843, 12.108], [5.877, 4.839, 12.126], [6.507, 1.62, 15.847], [8.485, 1.616, 15.843], [9.131, 3.228, 14.917], [5.855, 3.228, 14.917], [1.282, 3.228, 18.63], [3.248, 3.228, 18.637], [3.895, 4.854, 17.714], [0.671, 4.841, 17.721], [1.293, 1.621, 21.444], [3.273, 1.605, 21.429], [3.893, 3.228, 20.503], [0.669, 3.228, 20.489], [1.279, 0.0, 18.625], [3.243, 6.456, 18.657], [3.895, 1.602, 17.714], [0.671, 1.615, 17.721], [1.293, 4.835, 21.444], [3.274, 4.852, 21.429], [3.891, 6.456, 20.5], [0.683, -0.0, 20.491], [6.508, 3.228, 18.644], [8.489, 3.228, 18.642], [9.121, 4.841, 17.703], [5.876, 4.844, 17.714], [6.507, 1.607, 21.433], [8.484, 1.612, 21.437], [9.119, 3.228, 20.511], [5.876, 3.228, 20.507], [6.516, -0.0, 18.65], [8.495, 0.0, 18.644], [9.121, 1.615, 17.703], [5.876, 1.612, 17.714], [6.507, 4.849, 21.433], [8.484, 4.844, 21.437], [9.131, 6.456, 20.512], [5.853, -0.0, 20.503]]}, "run_times": ["r²SCAN+rVV10 relaxation of a strained layer in VASP, 2 runs (4 to 32 atoms): 126 to 1,807 s each on 16 vCPUs (AMD EPYC).", "r²SCAN and HSE06 levels of a strained layer in VASP, 2 runs (4 to 32 atoms): 204 to 2,990 s each on 16 vCPUs (AMD EPYC).", "r²SCAN levels of a strained layer, without and with spin–orbit coupling, in VASP, 2 runs (4 to 32 atoms): 68 to 489 s each on 16 vCPUs (AMD EPYC).", "r²SCAN relaxation of the superlattice in VASP (128 atoms): 1,368 s on 60 vCPUs (Intel Xeon)."]}